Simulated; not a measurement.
{"formula": "V6O7F5", "space_group": "P1", "property": "Bader charges", "method": {"name": "r²SCAN+U (U = 1 eV on V), with Bader's analysis of the density", "program": "our DFT code", "known_error": "In our tests on over 100 crystals, our DFT code's and VASP's mean charges of an element differed by 0.01 e in the median, and by about 0.3 e at most, in perchlorates, where our DFT code's match a calculation with all the electrons."}, "notes": ["Sites are numbered by element in the order of the structure's list, and are given only where an element's atoms differ by 0.05 e or more.", "A Bader charge is not an oxidation state: in a salt it's usually smaller, and in an alloy it also counts how the atoms share the space.", "Our own script averages the atoms' charges, and gives any maximum of the density on a bond between two like atoms of a non-metal or metalloid to those atoms.", "The remaining notes are on the crystal's structure and ground state.", "In our tests on oxides, the gap in r²SCAN with a U missed measured ones by 0.5 eV on average, and was about as often too wide as too narrow.", "r²SCAN+U can choose the wrong magnetic order, or give one to a crystal that really has none."], "structure": {"cell": {"a": 4.582, "b": 5.531, "c": 7.644, "alpha": 87.08, "beta": 89.19, "gamma": 89.37}, "sites": [["V", "1a", 0, 0, 0], ["V", "1a", -0.001, 0.6703, 0.3307], ["V", "1a", 0.4433, 0.1926, 0.3404], ["V", "1a", 0.4779, 0.5122, 0.9918], ["V", "1a", 0.4871, 0.8647, 0.6866], ["V", "1a", 0.9447, 0.3292, 0.6533], ["O", "1a", 0.1658, 0.973, 0.2375], ["O", "1a", 0.261, 0.1522, 0.5789], ["O", "1a", 0.2864, 0.8094, 0.9004], ["O", "1a", 0.2848, 0.4752, 0.2252], ["O", "1a", 0.6903, 0.5422, 0.7732], ["O", "1a", 0.7754, 0.3831, 0.4357], ["O", "1a", 0.7813, 0.0541, 0.7739], ["F", "1a", 0.1761, 0.311, 0.9002], ["F", "1a", 0.1859, 0.6456, 0.5685], ["F", "1a", 0.6755, 0.204, 0.1012], ["F", "1a", 0.6684, 0.8812, 0.4384], ["F", "1a", 0.7791, 0.7062, 0.1015]], "relaxed_in": "r²SCAN+U (U = 1 eV on V)", "starting_structure": "a calculated one from the Materials Project"}, "values": {"mean_charges_e": {"V": 2.04, "O": -1.19, "F": -0.78}, "charges_of_unlike_sites_e": {"V1": 2.0, "V2": 2.0, "V3": 2.02, "V4": 2.02, "V5": 2.02, "V6": 2.17, "O1": -1.22, "O2": -1.17, "O3": -1.18, "O4": -1.2, "O5": -1.19, "O6": -1.19, "O7": -1.18}, "mean_basin_volumes_Å3": {"V": 7.9, "O": 12.6, "F": 11.5}}, "ground_state": {"method": "r²SCAN+U", "program": "our DFT code", "energy_above_hull_meV_per_atom": 29, "magnetic_order": "ferromagnetic"}, "run_times": {"this_property": ["Our DFT code, r²SCAN+U single point with Bader charges (18 atoms, 192 k-points, spin-polarised): 1.9 min on 16 vCPUs (AMD EPYC)."]}}